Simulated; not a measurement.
{"step": "H in the O vacancy → the vacancy + H on a nearby anion, in a cell of charge +1", "site": "a vacancy of O", "place": "0.8 Å into the β-Ga₂O₃ from interface 1, β-Ga₂O₃(010) under amorphous SiO₂", "stack": "amorphous SiO₂ on β-Ga₂O₃(010)", "model": "The clean cell has 280 atoms and is 12.2 × 11.6 Å in the plane. It repeats 12 Å of β-Ga₂O₃ and 13 Å of amorphous SiO₂, with no vacuum. The periodic stack has 12 Å of β-Ga₂O₃(010), at its own lattice, and 13 Å of amorphous SiO₂, with two abrupt interfaces and no hydrogen. The glass was melted and quenched between the crystal's faces, with springs to keep the crystal whole, on the learned potential NEP89, and then annealed on the learned potential PET-MAD, while a restraint kept the layers from polarising along the normal. This one was chosen from 10 that r²SCAN relaxed, by their energies, gaps, built-in fields and odd coordinations. r²SCAN aged it by keeping whichever of 350 local disturbances lowered it, and relaxed its atoms and its period. In r²SCAN the clean stack has filled states on the interfaces' O up to 0.9 eV over the crystal's valence edge, which can take a hole from a defect. It is one model of many possible local structures.", "method": "Plane-wave PAW DFT in our DFT code, with waves that fade out about a cutoff of 510 eV and end at 561, the one k-point (¼, ¼, ¼) and 0.01 eV of Gaussian smearing. A model of springs sketched routes for this step, with its possible partners and the sides from which they meet. A learned potential followed those, and proposed 4 routes. The meta-GGA r²SCAN took a single point at each one's top, and relaxed the ends of the lowest 3, with all atoms free in a fixed lattice. It ran a climbing-image nudged elastic band of five inner images on 3 of them, and the one with about the lowest top is given, with a preference for the named bonds and for low ends. That path dipped under an end, so it was run again from the dip. The screened hybrid HSE06 then relaxed that route's ends and band again. The values in the double range-separated hybrid HISS are single points on HSE06's structures. A charge's periodic images are removed by this study's own solution of Komsa and Pasquarello's model for layered dielectrics. A band edge is the bulk's in the same functional, lined up by the potential in its layer. Every functional's start, top and end were solved with a search for lower electronic states. This is one step at one site of one model, and another mechanism can be lower. The energies have no vibrations, tunnelling or temperature.", "known_errors": "Against 10 measured activation energies of H₂'s reaction with dangling bonds and of the H's loss, with zero-point terms, HSE06 was 0.35 eV off on average (16% of their size). That missed our marks, but beat predicting no change between like cases. The others' mean misses were: HISS 0.36 eV (17%), r²SCAN 0.39 eV (18%). At the Si and Ge of a channel, its barriers counted from H₂ in the gas were on average 0.33 eV too low (21%), and its energies to free an H atom 0.48 eV too high (18%). Some of the measured barriers count from H₂ dissolved in the oxide, which could move that first error by 0.1 eV (6%) either way. Those are all in Si, SiGe, SiC or SiO₂, and no other material's, passivant's or step's energy was checked. In 162 cases drawn at random, a wider search from another seed found a top over 0.1 eV lower in r²SCAN for 11, by up to 1.05 eV (65% of its barrier). In 124 cases, VASP's r²SCAN barrier on the same structures differed by 0.01 eV on average (0.9%).", "notes": ["In HSE06 an atom over 5 Å away moves by over 0.4 Å between the ends, so the energies may include a change in the stack itself.", "In r²SCAN the program warned that an end may lie above its minimum, which would make the barrier from it too low.", "In r²SCAN another route's end, with the products placed otherwise, lies 0.83 eV under this one's, so the barrier from there is that much higher.", "The two paths differ in whether Ga55–O276 changes, so some of the functionals' spread may come from that."], "conventions": "The reaction energy is the end's less the start's. Each is this route's own local minimum, with the reactants or the products side by side, and their lowest form can lie well under it. Atoms keep their numbers in the clean stack, but for added ones and the site's own H, which follow those, and z runs across the layers. Each near atom is given in one periodic image, so a bond may cross the cell's edge. An IAO charge is an atom's charge in our DFT code's intrinsic atomic orbitals. This thin cell's gap is wider than the bulk's, so it can hold a carrier on atoms that it would leave in a thick layer.", "bonds_in_HSE06": {"broken": ["Ga53–H281", "Ga55–O276", "Ga61–O126", "Si192–H281"], "formed": ["Ga53–Si192", "Ga59–O126", "Ga61–O270", "O260–H281"]}, "barrier_eV": {"HSE06": 1.74, "HISS": 1.99, "r²SCAN": 1.74}, "reverse_barrier_eV": {"HSE06": 1.04, "HISS": 1.2, "r²SCAN": 0.92}, "reaction_energy_eV": {"HSE06": 0.7, "HISS": 0.79, "r²SCAN": 0.82}, "agreement_of_the_functionals": {"spread_of_the_barrier": "0.25 eV, or 14% of HSE06's barrier", "all_give_the_reaction_energy_one_sign": true}, "paths": {"HSE06": {"distance_along_it_angstrom": [0.0, 0.74, 1.58, 2.94, 4.06, 5.16, 6.5], "uncorrected_energy_eV": [0.0, 0.21, 1.71, 1.07, 0.91, 0.7, 0.65], "lengths_angstrom": {"Ga53–Si192": [3.0, 2.93, 2.73, 2.55, 2.57, 2.52, 2.53], "Ga53–H281": [1.7, 1.73, 2.24, 3.19, 3.94, 4.73, 4.76], "Ga55–O276": [2.08, 2.09, 2.1, 2.1, 2.12, 2.26, 2.41], "Ga58–H281": [2.44, 2.47, 2.16, 2.3, 2.39, 2.48, 2.48], "Ga59–O126": [2.98, 2.95, 2.95, 2.94, 2.96, 2.88, 2.17], "Ga61–O126": [1.97, 2.03, 2.06, 2.1, 1.98, 2.17, 2.93], "Ga61–O270": [2.47, 2.25, 2.17, 2.16, 2.47, 2.17, 1.89], "Si192–H281": [1.77, 1.77, 1.97, 2.77, 3.49, 4.25, 4.18], "O260–H281": [2.69, 2.26, 1.24, 0.98, 0.97, 0.97, 0.98]}}, "r²SCAN": {"distance_along_it_angstrom": [0.0, 0.7, 1.59, 2.84, 4.0, 5.09, 6.3], "uncorrected_energy_eV": [0.0, 0.18, 1.71, 1.16, 0.93, 0.74, 0.77], "lengths_angstrom": {"Ga53–Si192": [3.0, 2.95, 2.73, 2.57, 2.56, 2.54, 2.53], "Ga53–H281": [1.7, 1.71, 2.25, 3.11, 3.93, 4.69, 4.73], "Ga58–H281": [2.45, 2.47, 2.15, 2.28, 2.39, 2.48, 2.48], "Ga59–O126": [3.0, 2.98, 2.97, 2.97, 2.97, 2.87, 2.19], "Ga61–O126": [1.97, 2.01, 2.04, 2.05, 1.99, 2.1, 2.86], "Ga61–O270": [2.44, 2.28, 2.19, 2.19, 2.41, 2.24, 1.9], "Si192–H281": [1.76, 1.78, 2.0, 2.73, 3.53, 4.26, 4.2], "O260–H281": [2.71, 2.31, 1.23, 0.98, 0.97, 0.98, 0.98]}}}, "hydrogen's_vibrations_in_r²SCAN": {"moving_atoms_with_all_others_held": ["H281"], "harmonic_modes_per_cm": {"start": [838, 1115, 1463], "top": ["1037i", 1017, 1385], "end": [694, 1098, 3231]}, "zero_point_energy_to_add_eV": {"barrier": {"H": -0.063, "D": -0.044}, "reverse_barrier": {"H": -0.162, "D": -0.115}, "reaction_energy": {"H": 0.1, "D": 0.071}}}, "rates": {"about": "Estimates as (kT/h) exp(−barrier/kT), with any zero-point term above, and with no entropy or tunnelling. They are for atoms that already lie as at that end, so the supply of a reactant isn't in them. A barrier under 0.15 eV has none, nor has a path with no top between its ends, or an end that is held or that lies over a dip. The isotope ratio is from the harmonic partition functions of the modes above. An error of 0.1 eV is a factor of 18 at 125 °C, and of 6 at 400 °C.", "forward at 125 °C": {"log10_per_second": {"HSE06": -8.3, "HISS": -11.5, "r²SCAN": -8.3}, "spread_in_decades": 3.2, "rate_over_that_with_D_for_every_moving_H": 1.8}, "forward at 400 °C": {"log10_per_second": {"HSE06": 0.6, "HISS": -1.3, "r²SCAN": 0.6}, "spread_in_decades": 1.9, "rate_over_that_with_D_for_every_moving_H": 1.6}, "reverse at 125 °C": {"log10_per_second": {"HSE06": 1.8, "HISS": -0.2, "r²SCAN": 3.3}, "spread_in_decades": 3.5, "rate_over_that_with_D_for_every_moving_H": 4.3}, "reverse at 400 °C": {"log10_per_second": {"HSE06": 6.6, "HISS": 5.4, "r²SCAN": 7.5}, "spread_in_decades": 2.1, "rate_over_that_with_D_for_every_moving_H": 2.5}}, "electrons_in_HSE06": {"gap of β-Ga₂O₃, eV": 4.19, "start": {"iao_charges": {"H281": -0.2, "Si192": 1.74, "Ga53": 1.02, "Ga58": 1.13, "O260": -0.89}, "localised orbitals over the valence edge of β-Ga₂O₃": [{"eV": 6.07, "spin": "both", "filling": 0.0, "largest_shares": {"H281": 0.07, "Ga53": 0.07, "Si192": 0.04, "Ga51": 0.03}}]}, "top": {"iao_charges": {"H281": 0.19, "Si192": 1.57, "Ga53": 0.73, "Ga58": 1.14, "O260": -0.8}, "localised orbitals over the valence edge of β-Ga₂O₃": [{"eV": 0.75, "spin": "both", "filling": 1.0, "largest_shares": {"H281": 0.21, "Ga53": 0.15, "O260": 0.13, "O216": 0.12}}, {"eV": 5.11, "spin": "both", "filling": 0.0, "largest_shares": {"Ga53": 0.07, "Ga6": 0.06, "H281": 0.05, "Ga51": 0.05}}]}, "end": {"iao_charges": {"H281": 0.4, "Si192": 1.48, "Ga53": 0.71, "Ga58": 1.05, "O260": -0.75}, "localised orbitals over the valence edge of β-Ga₂O₃": [{"eV": 0.67, "spin": "both", "filling": 1.0, "largest_shares": {"Ga53": 0.21, "Si192": 0.19, "O216": 0.14, "O116": 0.06}}, {"eV": 4.99, "spin": "both", "filling": 0.0, "largest_shares": {"Ga58": 0.19, "O205": 0.07, "Si192": 0.05, "Ga53": 0.05}}]}}, "ends_in_HSE06": {"start": [{"atom": "H281", "bonds_angstrom": {"Ga53": 1.703, "Si192": 1.768}, "bond_angles_degrees": [119.8]}, {"atom": "Si192", "bonds_angstrom": {"O216": 1.56, "O270": 1.593, "O242": 1.597, "H281": 1.768}, "bond_angles_degrees": [94.1, 97.5, 104.6, 108.7, 119.4, 125.5]}, {"atom": "Ga53", "bonds_angstrom": {"H281": 1.703, "O116": 1.812, "O108": 1.825, "O113": 1.827}, "bond_angles_degrees": [99.8, 103.4, 104.3, 108.1, 120.3, 121.9]}, {"atom": "Ga58", "bonds_angstrom": {"O260": 1.793, "O222": 1.843, "O120": 1.899, "O134": 2.007, "O205": 2.258}}, {"atom": "O260", "bonds_angstrom": {"Si169": 1.597, "Ga58": 1.793}, "bond_angles_degrees": [147.2]}], "end": [{"atom": "H281", "bonds_angstrom": {"O260": 0.981}}, {"atom": "Si192", "bonds_angstrom": {"O216": 1.574, "O242": 1.63, "O270": 1.671, "Ga53": 2.53}, "bond_angles_degrees": [92.1, 95.4, 99.3, 113.3, 119.9, 137.4]}, {"atom": "Ga53", "bonds_angstrom": {"O108": 1.867, "O116": 1.87, "O113": 1.897, "Si192": 2.53}, "bond_angles_degrees": [92.4, 94.4, 97.4, 100.5, 115.8, 156.5]}, {"atom": "Ga58", "bonds_angstrom": {"O222": 1.864, "O120": 1.891, "O134": 1.973, "O260": 2.022, "O205": 2.121}}, {"atom": "O260", "bonds_angstrom": {"H281": 0.981, "Si169": 1.683, "Ga58": 2.022}, "bond_angles_degrees": [105.7, 123.3, 130.8]}]}, "near_atoms_in_HSE06_angstrom": {"start": {"H281": [0.47, 0.59, -0.55], "O260": [-1.46, -0.7, 0.82], "Si192": [1.44, 0.87, 0.89], "Ga58": [-1.93, 0.16, -0.69], "Ga53": [1.15, 0.85, -2.09], "O242": [0.64, 0.15, 2.07], "Si169": [-0.8, -0.6, 2.27], "O151": [0.94, -2.4, -0.35], "O120": [-1.28, -1.04, -2.01], "O270": [2.69, -0.04, 0.49], "O216": [1.38, 2.42, 0.77], "O205": [-1.75, 2.37, -0.27], "O116": [2.3, -0.55, -2.16], "Ga62": [2.68, -1.56, -0.63], "O248": [-1.66, 0.3, 3.26], "O241": [-0.66, -2.08, 2.93], "O108": [0.12, 0.67, -3.59], "O134": [-2.3, 1.27, -2.32], "O113": [1.74, 2.57, -2.01], "O222": [-3.74, -0.18, -0.73], "Ga42": [-1.72, 0.02, -3.65], "Si182": [-3.14, 2.83, 0.52], "O276": [-3.21, -3.19, -0.52], "O273": [-2.26, -3.9, 1.82], "Ga61": [5.0, 0.24, -0.33], "Ga57": [-4.46, -1.82, -0.45], "Ga52": [-4.3, 1.01, -2.12], "Si188": [-3.12, -4.42, 0.59], "Ga55": [-2.89, -4.47, -2.12], "O126": [-6.11, 0.48, -1.92], "Ga59": [-6.2, 3.01, -0.35]}, "top, those over 0.1 Å from the start": {"H281": [0.0, 0.0, 0.0], "O260": [-0.98, -0.44, 0.61], "Si192": [1.57, 0.84, 0.85], "Ga58": [-2.0, 0.24, -0.77], "Ga53": [1.03, 0.77, -1.83], "O242": [0.87, 0.13, 2.16], "Si169": [-0.6, -0.53, 2.24], "O270": [2.86, -0.08, 0.52], "O216": [1.49, 2.4, 0.8], "O248": [-1.62, 0.35, 3.09], "O241": [-0.65, -2.05, 2.8], "O108": [0.11, 0.65, -3.48], "Ga61": [4.86, 0.22, -0.27]}, "end, those over 0.1 Å from the start": {"H281": [-2.1, -1.79, 0.59], "O260": [-1.59, -0.98, 0.81], "Si192": [1.16, 0.83, 0.59], "Ga58": [-1.77, 0.25, -0.78], "Ga53": [0.99, 0.81, -1.93], "O242": [0.37, 0.18, 1.86], "Si169": [-0.86, -0.74, 2.31], "O151": [0.86, -2.49, -0.34], "O270": [2.5, -0.17, 0.57], "Ga62": [2.6, -1.71, -0.72], "O248": [-1.82, 0.11, 3.25], "O241": [-0.58, -2.17, 2.97], "O134": [-2.22, 1.29, -2.4], "O222": [-3.59, -0.15, -0.75], "O276": [-3.17, -3.0, -0.33], "Ga61": [4.31, 0.18, 0.17], "Ga57": [-4.5, -1.7, -0.45], "Ga52": [-4.17, 1.02, -2.2], "O126": [-5.98, 0.75, -1.93], "Ga59": [-6.2, 2.46, -0.62]}}, "other_routes_in_r²SCAN": ["Its top lies 0.21 eV over the given one's.", "Its top lies 0.21 eV over the given one's."], "run_times": ["r²SCAN relaxation in our DFT code (280 atoms): 73 s on 16 vCPUs (AMD EPYC).", "r²SCAN single point with a search for lower states in our DFT code (280 atoms): 136 s on 16 vCPUs (AMD EPYC).", "sketches of the reaction's routes from a model of springs: 5 s on 2 vCPUs (AMD EPYC).", "searches for saddles and their ends with a learned potential, and not DFT (280 atoms): 35 s on one shared H100.", "r²SCAN single point in our DFT code, 4 runs (280 atoms): 57 to 159 s each on 16 vCPUs (AMD EPYC, AMD EPYC 9755, Intel Xeon).", "r²SCAN relaxation of a reaction's end in our DFT code, 8 runs (280 atoms): 75 to 668 s each on 16 vCPUs (AMD EPYC, Intel Xeon, Intel Xeon 6975P-C, Intel Xeon Platinum 8488C).", "r²SCAN elastic band in our DFT code, 4 runs (280 atoms): 1,235 to 2,215 s each on 16 vCPUs (AMD EPYC, AMD EPYC 9755, Intel Xeon).", "r²SCAN single point with a search for lower states in our DFT code, 3 runs (280 atoms): 13 to 25 s each on one H100.", "HSE06 relaxation in our DFT code (280 atoms): 521 s on 16 vCPUs (AMD EPYC).", "HSE06 single point with a search for lower states in our DFT code (280 atoms): 974 s on 32 vCPUs (Intel Xeon).", "HSE06 relaxation of a reaction's end in our DFT code, 2 runs (280 atoms): 17 to 20 s each on one H100.", "HSE06 elastic band in our DFT code (280 atoms): 119 s on one H100.", "HSE06 single point with a search for lower states in our DFT code, 3 runs (280 atoms): 40 to 45 s each on one H100.", "HISS single point with a search for lower states in our DFT code, 3 runs (280 atoms): 58 to 62 s each on one H100.", "HISS single point with a search for lower states in our DFT code (280 atoms): 731 s on 32 vCPUs (AMD EPYC).", "r²SCAN displacements of hydrogen in our DFT code, 3 runs (280 atoms): 260 to 456 s each on 16 vCPUs (AMD EPYC, Intel Xeon)."]}